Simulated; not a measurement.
{"step": "SiH3CH3* → CH3* + SiH3*", "covered_by": "CH3*, 8 in the cell, or 7.6 a nm²", "face": "δ-Ni₂Si(100)", "about": "Part of a network of reactions for the thermal atomic layer deposition of Ni2Si on itself. The slab was cut from the crystal at rev-vdW-DF2's lattice (a = 5.016, b = 3.715, c = 7.040 Å), and is 6.9 Å thick, with its lowest 44% of atoms held and Ni outermost. In rev-vdW-DF2 it had the lowest surface energy, by only 1 to 3%, of 57 endings of 9 low-index faces that aren't polar, each in its smallest cell, at chemical potentials midway between those of the film's equilibria with its two neighbouring solids. In rev-vdW-DF2's tests of this slab with Cl, CO and an adatom, a finer k-mesh than the energies' moved an energy of adsorption by up to 0.007 eV (0.5%), a wider cell (where the site was the same) by 0.009 eV (0.7%), and more held layers by 0.07 eV (5.0%), where the percentages are of those energies' mean size. The film is taken to be this form of the crystal, though it may grow in another, or be amorphous.", "method": "Plane-wave PAW DFT in our DFT code. rev-vdW-DF2 made the structures and vibrations, from starts that learned potentials proposed, and r²SCAN+rVV10, optB88-vdW and RPBE are single points on those structures. optB88-vdW is close kin to rev-vdW-DF2, so their agreement shows little. RPBE has no dispersion, so it binds large fragments too weakly, to the slab and to each other. A star marks what is adsorbed. Energies are electronic, with no zero-point energy unless they say so. PET-MAD ran with D3 dispersion. The slab is Ni48Si24, with its lowest 32 atoms held, in a cell of 1.05 nm² by 25 Å, with a dipole correction. Its k-mesh is 2×2 shifted for structures and 3×3 for energies, which are extrapolated from a Gaussian smearing of 0.2 eV. Each energy had a search for lower electronic states. rev-vdW-DF2's also tested for a magnet, and the other methods have spin only where it found one. In a bond or a structure the slab's atoms are marked (s) and the layer's (l), and z is from the slab's highest atom under the layer alone. Atoms count as bonded within 1.22 times the sum of their covalent radii plus 0.1 Å, and hollows of different stacking aren't told apart. Wavenumbers are with the slab held still, so by the reduced mass the stretch of a bond to one of its atoms is too low, by up to about half where that atom is much the lighter. The layer is held still too, so the stretch of a heavy atom's bond to one of its light atoms can be several times too low. The layer's copies are spectators, and whatever the equation names is added to them. Every structure has that same count, which stay whole on the slab but are arranged anew, and its energy is taken against the layer alone, as its own search arranged it, which needn't be the lowest way. What is added can squeeze the spectators into the rest of a small cell, which can cost more than on a wide face at this coverage. Only a metal atom that is added, bare or in a complex, may bond to spectators, and not if one of its ligands is their like. Any other bond to one counts as another species, and so as another step. Whether such a layer would form, or last at a process's temperature, isn't tested here. Each reactant and product is at its lowest found, in a cell of its own with the whole layer. But SiH3CH3* was sought by landing the free molecule, so a lower form may lie behind a barrier. A path may pass through such a form, and the values still count from the given one.", "the_layer_alone_in_rev-vdW-DF2": {"copies_by_their_bonds": {"C to 1 Ni and 1 Si": 4, "C to 2 Ni": 2, "C to 1 Ni": 2}}, "search": "The learned potential PET-MAD began 18 scans and 40 guesses with the bonds half made, tried tops in 32 further arrangements of the spectators, and refined the lowest. DFT tried 4 of its lowest paths, and a lower one may exist. Moves between sites, of the spectators too, are taken to be faster than the step.", "known_errors": ["Against 15 barriers of small molecules on Ru, Rh, Ir and NiAl, derived from measurements (three are those of functionals that match molecular beams, one of them RPBE), the mean absolute error was 0.41 eV (46% of the mean size) in rev-vdW-DF2, 0.50 (55%) in r²SCAN+rVV10, 0.35 (39%) in optB88-vdW and 0.16 (18%) in RPBE. On average rev-vdW-DF2 put the 7 from the gas 0.56 eV (77%) too low, the 5 splittings on the surface 0.29 eV (31%) too low and the 3 recombinations 0.28 eV (22%) too high. In rev-vdW-DF2, 29 differences between them of over 0.2 eV (0.87 on average) were 58% off, and 86% had the right sign. So rev-vdW-DF2 missed our pass mark (0.2 eV and 25%, with differences under 50% off and 85% right in sign). RPBE met it. Trends between faces are barely tested. No measured case had a halogen, a precursor or a large ligand, or was on Mo or a silicide.", "That check is of clean faces. Among spectators only two values were checked, water's binding among O on Ru and CO's barrier to burning among O on Rh (with 0.44 of a layer, against the measured 0.5), and the mean absolute error was 0.18 eV (20% of the mean size) in rev-vdW-DF2, 0.33 (37%) in r²SCAN+rVV10, 0.18 (21%) in optB88-vdW and 0.27 (30%) in RPBE. These are too few for a pass.", "A lower arrangement may exist. A fragment that is no step's reactant has seldom had such a start.", "Of 161 random states and tops on covered faces, a search twice as long from another seed found one lower by over 0.1 eV for 29 (18%), by 1.12 eV at most, and only a higher one for 25. It found one for 1 of the 2 that had none.", "In 14 random cases with no spin in the narrower cells, VASP's r²SCAN+rVV10 gave the saddles' heights over their two ends within 0.008 eV of this program's on average (1.0% of their mean size), and 0.04 eV at worst."], "outcome": "On the lowest proposed path DFT couldn't converge this step's saddle, so the barrier is only an estimate, which may be too high or too low. The top is no stationary point: DFT relaxed it with its reacting coordinates held where PET-MAD's path was highest, and with springs on any other bond within the adsorbate that was about to part. Its distances from the slab were held too, as a first relaxation slid away from that point or was otherwise unsound. ", "top_above_the_reactants_eV": {"clean": {"rev-vdW-DF2": 0.93, "r²SCAN+rVV10": 0.93, "optB88-vdW": 0.99, "RPBE": 1.12}}, "top_above_the_free_molecule_eV": {"clean": {"rev-vdW-DF2": -0.87, "r²SCAN+rVV10": -1.17, "optB88-vdW": -0.67, "RPBE": 0.07}}, "top_above_the_products_eV": {"clean": {"rev-vdW-DF2": 0.97, "r²SCAN+rVV10": 1.09, "optB88-vdW": 0.9, "RPBE": 0.96}}, "reaction_energy_eV": {"covered": {"rev-vdW-DF2": 1.31, "r²SCAN+rVV10": 1.07, "optB88-vdW": 1.48, "RPBE": 2.65, "range": "1.58 eV, 97% of their mean size (0.41 eV without RPBE)", "signs": "agree"}, "clean": {"rev-vdW-DF2": -0.04, "r²SCAN+rVV10": -0.16, "optB88-vdW": 0.1, "RPBE": 0.16}}, "entrance": {"about": "A rough estimate of what it costs to get through the layer. PET-MAD pressed the molecule through the layer onto the slab and lifted it off in several ways, and DFT relaxed only the highest point of the lowest one or two, with the height of its centre held and springs that keep its bonds from stretching far, which can raise it. A point whose layer then moved by over 0.8 Å is passed over, so the easiest way in may be lower. It lay 1.6 Å from the slab. That is no saddle, it includes any rearranging of the layer, and the factor has no entropy. The layer moved by up to 0.3 Å in that relaxation, so a point further in may lie higher.", "above_the_free_molecule_eV": {"rev-vdW-DF2": 0.8, "r²SCAN+rVV10": 0.68, "optB88-vdW": 0.86, "RPBE": 2.0, "range": "1.32 eV, 122% of their mean size (0.18 eV without RPBE)", "signs": "agree"}, "°C": [200, 300, 400], "log10_Boltzmann_factor": {"rev-vdW-DF2": [-8.5, -7.1, -6.0], "r²SCAN+rVV10": [-7.2, -6.0, -5.1], "optB88-vdW": [-9.1, -7.5, -6.4], "RPBE": [-21.3, -17.6, -15.0], "range": [14.1, 11.6, 9.9], "range_without_RPBE": [1.9, 1.5, 1.3]}}, "in_rev-vdW-DF2": {"apart": {"SiH3CH3*": "it lies clear of the slab", "CH3*": "C to 1 Ni and 1 Si", "SiH3*": "Si to 2 Ni and 1 Si; H to 1 Ni"}, "at_the_top": {"bonds_to_the_slab_Å": {"C1–Ni(s)": [2.28], "Si5–Ni(s)": [2.3, 2.65], "Si5–Si(s)": [2.75], "H7–Ni(s)": [1.65]}, "own_bonds_Å": {"C1–H2": 1.09, "C1–H3": 1.12, "C1–H4": 1.1, "C1–Si5": 1.9, "Si5–H6": 1.5, "Si5–H7": 1.79, "Si5–H8": 1.49}, "bader_charge_e": -0.12, "bader_charges_e": {"C1": -0.69, "H2": 0.03, "H3": 0.0, "H4": 0.03, "Si5": 2.13, "H6": -0.65, "H7": -0.36, "H8": -0.61}, "work_function_eV": {"the_layer_alone": 4.36, "with_it": 4.49}, "wavenumbers_cm-1": "298i 121 167 175 254 312 374 524 581 650 666 726 815 829 959 1249 1348 1356 1399 2121 2167 2795 2957 3070", "to_the_nearest_spectators_Å": ["H3–H(l) 1.97", "H6–H(l) 1.99", "H2–H(l) 2.37"], "structure_Å": "C1 0.00 0.00 1.88; H2 -0.02 -1.03 2.24; H3 0.81 0.02 1.12; H4 0.38 0.66 2.68; Si5 -1.76 0.60 1.51; H6 -1.66 2.08 1.73; H7 -3.20 1.22 0.62; H8 -2.59 0.14 2.65; Ni(s) -0.44 0.25 -0.34; Si(s) -2.59 0.57 -1.11; Ni(s) -2.14 -1.57 0.04; Ni(s) -4.71 0.99 0.02; H(l) 2.70 -0.36 1.49; H(l) -1.14 4.00 1.82; H(l) 1.00 -3.17 2.40"}}, "notes": ["SiH3CH3* is bound differently on the clean face (Si to 2 Ni; H to 1 Ni (×2)), so the two faces' values are of unlike states.", "On the clean face, the C–Si distance is already 2.64 Å in the minimum before the saddle, which is past what counts as a bond. ", "In RPBE the reactant lies above the free molecule at this structure, so barriers and rates from that state mean little there."], "doubts": ["Some of these results are doubtful; see the notes after them."], "notes_on_the_results": {"doubts": ["On PET-MAD 7 of 40 starts of SiH3CH3* on the clean face broke up, so it may split as it lands. Its state is only the lowest that stayed whole."]}, "run_times": ["a search for a fragment's layers with the learned potential PET-MAD (128 atoms): 4,449 s on 16 vCPUs (AMD EPYC).", "anneals by molecular dynamics, and relaxations with a learned potential, and not DFT (104 atoms): 88 s on one shared H100.", "relaxations with a learned potential, and not DFT (104 atoms): 2 s on one shared H100.", "rev-vdW-DF2 relaxation of a slab in our DFT code, 5 runs (104 atoms): 66 to 399 s each on 16 vCPUs (AMD EPYC, Intel Xeon).", "rev-vdW-DF2 single point on a slab in our DFT code, with a search for lower electronic states, 4 runs (104 to 112 atoms): 48 to 544 s each on 16 vCPUs (AMD EPYC, Intel Xeon).", "a search for a fragment's poses with the learned potential PET-MAD (80 atoms): 400 s on 16 vCPUs (AMD EPYC).", "a search for a step's saddles with the learned potential PET-MAD, 2 runs (80 to 112 atoms): 1,776 to 3,105 s each on 16 vCPUs (AMD EPYC).", "a search for a fragment's poses among spectators with the learned potential PET-MAD (112 atoms): 819 s on 16 vCPUs (AMD EPYC).", "rev-vdW-DF2 search for a saddle and its ends in our DFT code, with the learned potential PET-MAD choosing the steps (112 atoms): 900 s on 16 vCPUs (AMD EPYC).", "r²SCAN+rVV10 single point on a slab in our DFT code, with a search for lower electronic states, 2 runs (104 to 112 atoms): 216 to 242 s each on 16 vCPUs (Intel Xeon).", "optB88-vdW single point on a slab in our DFT code, with a search for lower electronic states, 2 runs (104 to 112 atoms): 77 to 78 s each on 16 vCPUs (AMD EPYC, Intel Xeon).", "RPBE single point on a slab in our DFT code, with a search for lower electronic states, 2 runs (104 to 112 atoms): 53 to 76 s each on 16 vCPUs (AMD EPYC, Intel Xeon).", "rev-vdW-DF2 relaxation of a held top in our DFT code, with the learned potential PET-MAD choosing the steps (112 atoms): 463 s on 16 vCPUs (Intel Xeon).", "rev-vdW-DF2 force constants of an adsorbate by finite differences in our DFT code, 2 runs (112 atoms): 361 to 838 s each on 16 vCPUs (AMD EPYC, Intel Xeon)."]}